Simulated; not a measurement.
{"title": "On α-AlF₃(01-12) with one added AlF₃ unit, Al(CH₃)₃ hands one CH₃ to one Al atom that has 2 already, and leaves with one of the surface's halogen atoms", "sort": "barrier of a ligand exchange", "process": "A model of a step in thermal atomic layer etching. Materials and reagents are varied systematically, so this pair needn't be a known or workable etch.", "equation": "F* + Al(CH₃)₃ → CH₃* + AlF(CH₃)₂", "notation": "A star marks what is bound to the surface. Each gas is the one written molecule, though some would condense or form dimers, as those of Al and Ga do strongly.", "surface": "α-AlF₃(01-12) with one added AlF₃ unit. The reacting atom is the added Al. Before any exchange it has 5 F as neighbours, of which 1 F is terminal. Only paths that hand the ligand to that atom were searched. It already carries 2 CH₃ in place of as many of the surface's F, in the lowest form that a search with the potential and DFT's relaxations found.", "series": [{"series": "On fluorides and fluorinated surfaces, Al(CH₃)₃ hands one CH₃ to a metal atom that has 2 already, and leaves with one of the surface's halogen atoms", "what_changes": "the surface", "here": "α-AlF₃(01-12) with one added AlF₃ unit"}, {"series": "On surfaces of AlF₃, Al(CH₃)₃ hands one CH₃ to a metal atom that has 2 already, and leaves with one of the surface's halogen atoms", "what_changes": "the face or the site", "here": "α-AlF₃(01-12) with one added AlF₃ unit"}, {"series": "On α-AlF₃(01-12) with one added AlF₃ unit, Al(CH₃)₃ hands one CH₃ after another to one Al atom", "what_changes": "the number that the atom has already", "here": 2}], "method": {"slab": "The slab was cut from the crystal, at r²SCAN+rVV10's lattice, as a stoichiometric and nonpolar one whose ending the learned potential PET-MAD chose. Both its sides were relaxed in r²SCAN+rVV10 before its lowest atoms were held. One formula unit was then put on top, in the lowest place that the potential found, as a model of a rough surface. For this record DFT relaxed all but the 56 held atoms of the slab's 202 (Al₄₉C₂H₆F₁₄₅), in a periodic cell of 13.87 by 13.87 Å at 88° (1.92 nm²) that is 27.5 Å high.", "dft": "Plane-wave PAW DFT, with a cutoff of 570 eV (around which the plane waves fade out), the Γ point alone, Gaussian smearing of 0.02 eV and a dipole correction. Each gas is one molecule in a box, at the same cutoff. Structures were converged on r²SCAN+rVV10's own forces, to 0.03 eV/Å unless a doubt says otherwise, by our optimiser, in which a learned potential only chooses the next point. Each energy is then a single point with a search for lower electronic states, magnetic ones included. The values in HSE06-D3(BJ), rev-vdW-DF2, RPBE and ωB97M-V are such single points on r²SCAN+rVV10's structures, and not those methods' own minima or saddles. RPBE has no dispersion term, so can put a state that dispersion binds, as it does a large adsorbed molecule, far too high.", "search": "Paths were searched with the potential PET-MAD (PET-MAD-S 1.6, learned from r²SCAN without spin), with D3(BJ) added. From 48 choices of reacting atoms it relaxed 254 poses with the bonds half made, tried to climb from 56 of them to saddles, and drove the bonds from 20 other starts, and found 31 paths, repeats included. The choices were of these sorts: Al goes to a terminal F that isn't bonded to that Al atom; Al goes to a bridging F that isn't bonded to that Al atom; Al goes to a bridging F of the same Al atom. 3 of the lowest paths were then tried in DFT. The record gives one that runs downhill from the gas if there is one, and otherwise the lowest, preferring those without side reactions. Each saddle has a negative curvature in DFT, and was followed down on both sides. A lower path, or another reaction altogether, may exist. Any barrier between the gas and the path's start wasn't searched for in DFT. Where a path's products lie above its saddle, it was ranked mostly by their energy in the potential. The potential also searched for deeper bound states, from about 30 starts in which the ligand had already passed. In r²SCAN+rVV10, none had a rise to the products over 0.1 eV above the path's largest.", "zero_point_terms": "They are harmonic, from the vibrations of 18 atoms at and around the reacting bonds, with all the others held. None is given for a value whose free molecule isn't wholly among those atoms.", "warnings": "The optimiser's points go through the program's interface for dynamics, which can warn of a trajectory's energy whenever the search jumps to an unrelated structure. A real change of electronic state at a given structure shows against its single point, and is then listed as a doubt."}, "known_errors": ["This sort missed our check against the temperatures at which chlorosilanes begin to exchange Cl for F on fluoride powders, which tests only an order. Over 14 cases, the path's highest point over the free reagent in r²SCAN+rVV10 put 16 of 22 like pairs (73%) in the measured order, where the mark was 75% and chance gives 50%. No other reagent or sort of surface was tested. Si(CH₃)₄, which doesn't react, lay above SiCl₄ on 5 of the 5 fluorides that have both values, where the mark was 5 of 6. No single step's measured barrier was found.", "A search with twice the effort and another seed led DFT to a highest saddle or a product over 0.1 eV lower in 8 of 28 repeated cases (by up to 1.19 eV), and to another sort of outcome in 3. On bare oxides alone, it found a lower one in 4 of 7. A finer k-mesh changed 14 cases' energies by 0.003 eV on average (0.4% of their mean size), and by at most 0.01.", "Molecules and crystals passed our check of the changes between like cases, against measured or tabulated enthalpies, which include the vibrations that these energies lack. r²SCAN+rVV10's mean errors, with their shares of the enthalpies' mean size, were 0.17 eV (5%) for 19 sublimations of halides, 0.10 eV (9%) for 13 gaseous dimers and adducts, 0.31 eV (33%) for 9 gas reactions that each exchange two to four F for Cl (half of it from InF₃ alone) and 0.33 eV (35%) for 4 reactions that form gaseous acetylacetonates. In the first two groups its values mostly lie above the enthalpies. On r²SCAN+rVV10's structures the four shares were 4, 8, 50 and 52% in HSE06-D3(BJ); 11, 10, 39 and 46% in rev-vdW-DF2; 43, 42, 41 and 53% in RPBE; 4, 5, 35 and 24% in ωB97M-V.", "Energies are electronic ones, extrapolated to no smearing, with no zero-point, thermal or entropy terms and no spin–orbit coupling. They hold for this slab and coverage, and the slab's size wasn't varied for this case."], "doubts": ["Some of these results are doubtful; see the notes after them."], "reacting_bonds": {"site_and_mechanism": "Al goes to a bridging F of the same Al atom", "bonds_to_form": ["C204–Al192", "Al203–F193"], "bonds_to_break": ["Al203–C204"], "bonds_free_to_break_or_stay": ["F193–Al47", "F193–Al192"]}, "outcome": "Three saddles were found on the path. The step's largest rise is from the path's start to the products apart.", "values": [{"quantity": "barrier, with further reactions"}, {"quantity": "saddle's energy from the gas, with further reactions"}, {"quantity": "reverse barrier, with further reactions"}, {"quantity": "largest rise", "definition": "Each method's own largest rise from one state to a later one, between the reactants and the products, among the states that it calculated. In r²SCAN+rVV10 it's from the path's start to the products apart.", "eV": {"r²SCAN+rVV10": 3.35, "HSE06-D3(BJ)": 3.24, "rev-vdW-DF2": 2.99, "RPBE": 2.16, "ωB97M-V": 3.28}, "agreement": "The slab's 4 methods with dispersion span 0.36 eV, or 11% of r²SCAN+rVV10's value."}, {"quantity": "adsorption energy", "definition": "The energy of the path's start less that of the reactants apart. It's negative where the gas binds. That state is a chemically bound adduct, with Al203–F194 formed. Only places near the reacting sites were searched.", "eV": {"r²SCAN+rVV10": -2.0, "HSE06-D3(BJ)": -1.9, "rev-vdW-DF2": -1.69, "RPBE": -0.6, "ωB97M-V": -1.93}, "agreement": "The slab's 4 methods with dispersion agree on the sign, and span 0.31 eV, or 16% of r²SCAN+rVV10's value. RPBE, without dispersion, has the same sign as r²SCAN+rVV10."}, {"quantity": "reaction energy", "definition": "The energy of the products apart less that of the reactants apart. It's negative where the step releases energy. The surface after was relaxed from this path's end, and may not be in its lowest form.", "eV": {"r²SCAN+rVV10": 1.35, "HSE06-D3(BJ)": 1.34, "rev-vdW-DF2": 1.3, "RPBE": 1.56, "ωB97M-V": 1.35}, "agreement": "The slab's 4 methods with dispersion agree on the sign, and span 0.05 eV, or 4% of r²SCAN+rVV10's value. RPBE, without dispersion, has the same sign as r²SCAN+rVV10."}, {"quantity": "reaction energy before anything leaves, with further reactions"}, {"quantity": "desorption energy of what leaves, with further reactions"}, {"quantity": "reaction energy once the surface has settled", "definition": "The same equation's energy, with the surface after in the lowest form that a separate search found for the ligand on that atom. It was relaxed by DFT, at a cutoff of 570 eV throughout, and no path to it was calculated. This record's doubts don't cover that form. In that form, a ligand is mainly bonded to a neighbouring Al atom.", "eV": {"r²SCAN+rVV10": 0.88, "rev-vdW-DF2": 0.74, "RPBE": 0.78, "HSE06-D3(BJ)": 0.81, "ωB97M-V": 0.83}, "agreement": "The slab's 4 methods with dispersion agree on the sign, and span 0.14 eV, or 16% of r²SCAN+rVV10's value. RPBE, without dispersion, has the same sign as r²SCAN+rVV10."}], "notes": ["Where two minima follow each other on the path, the saddle between them wasn't located. They can differ in conformation or in bonding.", "No rate is given, since the barrier or the vibrations that were calculated don't support one."], "states": {"about": "All of these are r²SCAN+rVV10's, unless a key names another method. An atom's number is its place in the cell, and a bonded neighbour is any atom within about 1.3 times the sum of the covalent radii, which at a saddle can be a mere contact. Energies count from the surface before the step, with any arriving gas far away. An imaginary wavenumber is from DFT's curvature along a direction that the optimiser's model gave, so its size is a lower limit. Stiff vibrations are the harmonic ones above 1300 cm⁻¹, of the atoms around the reacting bonds alone. A slab's gap and edges are those of the whole thin slab at its k-points, surface states and underside included, so they aren't the material's own. Where a molecule has no bound empty level, its LUMO is a state of its box. The dipole is the whole cell's, and is positive where its positive end is on top. A bond is called parted once it's over a fifth longer than at first, so its atoms can still be bonded neighbours.", "in_order": [{"state": "the surface before the step", "is": "a minimum", "lengths_Å": {"F193–Al47": 1.78, "F193–Al192": 1.81}, "bonded_neighbours_Å": {"Al47": "F65 1.78, F193 1.78, F170 1.79, F176 1.80, F147 1.82, F146 1.83", "Al192": "F193 1.81, F181 1.86, C195 1.93, C199 1.94", "F193": "Al47 1.78, Al192 1.81"}, "bader_charges_e": {"Al47": 2.66, "Al192": 2.46, "F193": -0.91}, "gap_eV": {"r²SCAN+rVV10": 4.15, "HSE06-D3(BJ)": 5.04}, "band_edges_from_the_vacuum_eV": {"r²SCAN+rVV10": {"highest_filled": -7.19, "lowest_empty": -3.04}, "HSE06-D3(BJ)": {"highest_filled": -7.83, "lowest_empty": -2.79}}, "dipole_e_Å": 0.41}, {"state": "the arriving gas", "is": "a molecule of AlC₃H₉", "lengths_Å": {"Al203–C204": 1.95}, "stiff_vibrations_per_cm": [1443, 1446, 3009, 3071, 3098], "bonded_neighbours_Å": {"Al203": "C204 1.95, C208 1.95, C212 1.95", "C204": "H205 1.09, H206 1.09, H207 1.10, Al203 1.95"}, "bader_charges_e": {"Al203": 2.35, "C204": -0.75}, "homo_lumo_gap_eV": {"r²SCAN+rVV10": 5.76, "HSE06-D3(BJ)": 6.42}}, {"state": "the path's start", "is": "a minimum", "energy_eV": -2.0, "lengths_Å": {"C204–Al192": 5.67, "Al203–F193": 3.96, "Al203–C204": 1.94, "F193–Al47": 1.8, "F193–Al192": 1.81}, "stiff_vibrations_per_cm": [1438, 1446, 3013, 3081, 3087], "bonded_neighbours_Å": {"Al47": "F65 1.78, F170 1.78, F193 1.80, F147 1.81, F176 1.82, F146 1.83", "Al192": "F193 1.81, F181 1.84, C195 1.93, C199 1.95", "F193": "Al47 1.80, Al192 1.81", "Al203": "F194 1.84, C204 1.94, C212 1.94, C208 2.25, H209 2.02", "C204": "H207 1.09, H205 1.09, H206 1.09, Al203 1.94"}, "bader_charges_e": {"Al47": 2.66, "Al192": 2.46, "F193": -0.91, "Al203": 2.42, "C204": -0.76, "sum over the atoms from the gas": 0.14}, "gap_eV": {"r²SCAN+rVV10": 4.59, "HSE06-D3(BJ)": 5.49}, "dipole_e_Å": 0.98, "other_bonds_since_the_reactants": "Al29–C208, F194–Al203 and Al203–H209 formed"}, {"state": "saddle 1", "is": "a saddle", "energy_eV": -0.13, "lengths_Å": {"C204–Al192": 2.26, "Al203–F193": 2.02, "Al203–C204": 2.04, "F193–Al47": 1.85, "F193–Al192": 2.22}, "angles_deg": {"Al203–C204–Al192": 87, "F193–Al192–C204": 84, "C204–Al203–F193": 95, "Al47–F193–Al203": 127, "Al192–F193–Al203": 88}, "imaginary_wavenumber_per_cm": 34, "stiff_vibrations_per_cm": [1446, 1455, 2932, 3044, 3115], "bonded_neighbours_Å": {"Al47": "F170 1.79, F65 1.79, F176 1.80, F146 1.81, F147 1.83, F193 1.85", "Al192": "C195 1.95, C199 1.96, C204 2.26, F181 1.97, F193 2.22", "F193": "Al47 1.85, Al203 2.02, Al192 2.22", "Al203": "C212 1.94, C208 1.95, C204 2.04, F193 2.02", "C204": "H205 1.09, H206 1.09, H207 1.11, Al203 2.04, Al192 2.26"}, "bader_charges_e": {"Al47": 2.66, "Al192": 2.43, "F193": -0.94, "Al203": 2.41, "C204": -0.87}, "gap_eV": {"r²SCAN+rVV10": 3.83, "HSE06-D3(BJ)": 4.68}, "dipole_e_Å": 0.66}, {"state": "intermediate 1", "is": "a minimum", "energy_eV": -0.78, "lengths_Å": {"C204–Al192": 2.07, "Al203–F193": 1.81, "Al203–C204": 2.16, "F193–Al47": 1.79, "F193–Al192": 3.38}, "other_bonds_since_the_reactants": "Al42–C199 formed"}, {"state": "intermediate 2", "is": "a minimum", "energy_eV": -0.8, "lengths_Å": {"C204–Al192": 1.99, "Al203–F193": 1.8, "Al203–C204": 2.43, "F193–Al47": 1.81, "F193–Al192": 3.76}, "other_bonds_since_the_reactants": "Al42–C199 formed"}, {"state": "saddle 2", "is": "a saddle", "energy_eV": -0.66, "lengths_Å": {"C204–Al192": 1.96, "Al203–F193": 1.78, "Al203–C204": 2.91, "F193–Al47": 1.83, "F193–Al192": 3.65}, "angles_deg": {"Al203–C204–Al192": 104, "F193–Al192–C204": 57, "C204–Al203–F193": 78, "Al47–F193–Al203": 140, "Al192–F193–Al203": 84}, "imaginary_wavenumber_per_cm": 52, "stiff_vibrations_per_cm": [1466, 1470, 2974, 3050, 3075], "bonded_neighbours_Å": {"Al47": "F176 1.77, F170 1.78, F65 1.79, F147 1.80, F146 1.83, F193 1.83", "Al192": "F181 1.85, C195 1.93, C204 1.96, C199 2.26", "F193": "Al203 1.78, Al47 1.83", "Al203": "F193 1.78, C208 1.92, C212 1.93", "C204": "H205 1.10, H206 1.10, H207 1.10, Al192 1.96"}, "bader_charges_e": {"Al47": 2.66, "Al192": 2.42, "F193": -0.91, "Al203": 2.4, "C204": -0.77}, "gap_eV": {"r²SCAN+rVV10": 4.96, "HSE06-D3(BJ)": 5.85}, "dipole_e_Å": 1.33, "other_bonds_since_the_reactants": "Al42–C199 formed"}, {"state": "intermediate 3", "is": "a minimum", "energy_eV": -1.13, "lengths_Å": {"C204–Al192": 1.94, "Al203–F193": 1.83, "Al203–C204": 3.7, "F193–Al47": 1.82, "F193–Al192": 3.85}, "other_bonds_since_the_reactants": "Al42–C199 and F183–Al203 formed"}, {"state": "saddle 3", "is": "a saddle", "energy_eV": -0.09, "lengths_Å": {"C204–Al192": 1.92, "Al203–F193": 1.78, "Al203–C204": 4.0, "F193–Al47": 2.53, "F193–Al192": 2.47}, "angles_deg": {"Al203–C204–Al192": 59, "F193–Al192–C204": 84, "C204–Al203–F193": 43, "Al47–F193–Al203": 127, "Al192–F193–Al203": 106}, "imaginary_wavenumber_per_cm": 148, "stiff_vibrations_per_cm": [1433, 1441, 3013, 3082, 3122], "bonded_neighbours_Å": {"Al47": "F176 1.74, F170 1.76, F147 1.76, F65 1.77, F146 1.78", "Al192": "F181 1.78, C204 1.92, C195 1.93", "F193": "Al203 1.78", "Al203": "F193 1.78, F183 1.85, C208 1.93, C212 1.95", "C204": "H205 1.09, H206 1.09, H207 1.10, Al192 1.92"}, "bader_charges_e": {"Al47": 2.66, "Al192": 2.4, "F193": -0.92, "Al203": 2.47, "C204": -0.81}, "gap_eV": {"r²SCAN+rVV10": 4.03, "HSE06-D3(BJ)": 4.98}, "dipole_e_Å": 1.0, "other_bonds_since_the_reactants": "Al42–C199 and F183–Al203 formed, and Al192–C199 parted"}, {"state": "intermediate 4", "is": "a minimum", "energy_eV": -1.14, "lengths_Å": {"C204–Al192": 1.96, "Al203–F193": 1.82, "Al203–C204": 3.99, "F193–Al47": 4.34, "F193–Al192": 1.8}, "other_bonds_since_the_reactants": "Al42–C199 and F183–Al203 formed, and Al192–C199 parted"}, {"state": "the path's end", "is": "a minimum", "energy_eV": -1.14, "lengths_Å": {"C204–Al192": 1.96, "Al203–F193": 1.82, "Al203–C204": 3.98, "F193–Al47": 4.35, "F193–Al192": 1.8}, "stiff_vibrations_per_cm": [1462, 1486, 2987, 3097, 3121], "bonded_neighbours_Å": {"Al47": "F176 1.75, F65 1.76, F147 1.77, F146 1.79, F170 1.80", "Al192": "F181 1.80, F193 1.80, C195 1.92, C204 1.96", "F193": "Al192 1.80, Al203 1.82", "Al203": "F193 1.82, F183 1.83, C212 1.93, C208 1.94", "C204": "H206 1.09, H207 1.09, H205 1.10, Al192 1.96"}, "bader_charges_e": {"Al47": 2.65, "Al192": 2.47, "F193": -0.93, "Al203": 2.46, "C204": -0.76}, "gap_eV": {"r²SCAN+rVV10": 3.97, "HSE06-D3(BJ)": 4.92}, "dipole_e_Å": 1.03, "other_bonds_since_the_reactants": "Al42–C199 and F183–Al203 formed, and Al192–C199 parted"}, {"state": "the surface after the step", "is": "a minimum", "lengths_Å": {"C204–Al192": 1.96}, "stiff_vibrations_per_cm": [1436, 1450, 2997, 3085, 3119], "bonded_neighbours_Å": {"Al47": "F147 1.75, F65 1.76, F176 1.77, F170 1.77, F146 1.79", "Al192": "F181 1.82, C195 1.93, C204 1.96, C199 2.43, H200 2.01", "C204": "H206 1.09, H205 1.10, H207 1.10, Al192 1.96"}, "bader_charges_e": {"Al47": 2.65, "Al192": 2.41, "C204": -0.72}, "gap_eV": {"r²SCAN+rVV10": 5.03, "HSE06-D3(BJ)": 5.91}, "band_edges_from_the_vacuum_eV": {"r²SCAN+rVV10": {"highest_filled": -7.61, "lowest_empty": -2.59}, "HSE06-D3(BJ)": {"highest_filled": -8.24, "lowest_empty": -2.33}}, "dipole_e_Å": 0.91, "other_bonds_since_the_reactants": "Al42–C199 and Al192–H200 formed, and Al192–C199 parted"}, {"state": "the leaving gas", "is": "a molecule of AlC₂H₆F", "lengths_Å": {"Al203–F193": 1.66}, "bonded_neighbours_Å": {"F193": "Al203 1.66", "Al203": "F193 1.66, C208 1.94, C212 1.94"}, "bader_charges_e": {"F193": -0.89, "Al203": 2.41}, "homo_lumo_gap_eV": {"r²SCAN+rVV10": 6.15, "HSE06-D3(BJ)": 6.69}}]}, "structures": {"about": "Positions in Å of the reacting groups and the atoms that hold them, with the vacuum along +z. The minima and saddles are r²SCAN+rVV10's. The slab is periodic in its plane, so two bonded atoms may be printed a cell apart.", "the path's start": "Al29 -3.18 -3.11 14.81; Al47 0.43 0.38 14.72; F65 -1.28 0.05 15.08; F146 2.19 0.69 14.31; F147 0.03 0.66 12.97; F170 0.22 2.12 15.07; F176 0.72 -1.38 14.36; F181 3.50 0.74 16.48; F183 0.27 4.31 16.47; Al192 2.21 0.25 17.70; F193 0.94 0.08 16.42; F194 0.09 -2.71 16.48; C195 1.81 1.83 18.73; C199 2.75 -1.53 18.28; Al203 -0.82 -3.07 18.04; C204 -0.19 -4.80 18.66; H205 -0.45 -5.62 18.00; H206 0.89 -4.80 18.78; H207 -0.62 -5.05 19.64; C208 -2.66 -3.29 16.76; H209 -2.27 -2.28 16.87; H210 -1.97 -4.14 16.70; H211 -3.47 -3.50 17.45; C212 -0.92 -1.40 19.03; H213 -1.74 -1.43 19.76; H214 -0.01 -1.20 19.59; H215 -1.11 -0.54 18.38", "saddle 1": "Al29 -3.23 -3.05 14.55; Al47 0.42 0.37 14.75; F65 -1.32 0.11 15.10; F146 2.15 0.65 14.32; F147 0.02 0.66 12.99; F170 0.24 2.12 15.09; F176 0.65 -1.37 14.40; F181 3.45 0.71 16.44; F183 0.32 4.36 16.48; Al192 2.46 0.10 18.03; F193 0.82 0.09 16.54; F194 0.20 -2.73 16.55; C195 2.68 1.90 18.77; C199 3.38 -1.63 18.04; Al203 -0.49 0.02 18.08; C204 0.87 -0.69 19.42; H205 0.87 -1.78 19.36; H206 1.73 -0.40 20.03; H207 0.06 -0.43 20.12; C208 -1.88 -1.34 18.00; H209 -2.83 -0.93 18.33; H210 -2.02 -1.72 16.99; H211 -1.63 -2.21 18.62; C212 -0.94 1.91 18.20; H213 -1.55 2.06 19.09; H214 -0.11 2.62 18.24; H215 -1.58 2.20 17.36", "saddle 2": "Al29 -3.25 -3.03 14.53; Al47 0.41 0.39 14.71; F65 -1.32 0.08 15.07; F146 2.17 0.79 14.46; F147 0.04 0.67 12.97; F170 0.12 2.14 14.97; F176 0.68 -1.33 14.42; F181 3.69 0.22 16.60; F183 0.20 4.04 16.56; Al192 3.86 -0.94 18.03; F193 0.80 0.34 16.50; F194 0.14 -2.64 16.54; C195 5.54 -0.52 18.87; C199 3.99 -2.82 16.78; Al203 0.74 1.38 17.94; C204 2.12 -0.97 18.95; H205 1.27 -1.22 18.31; H206 2.14 -1.76 19.70; H207 1.92 -0.06 19.53; C208 -0.97 1.21 18.80; H209 -1.04 1.82 19.70; H210 -1.78 1.50 18.13; H211 -1.16 0.17 19.07; C212 2.29 2.49 18.25; H213 2.78 2.24 19.19; H214 3.05 2.42 17.47; H215 1.97 3.53 18.31", "saddle 3": "Al29 -3.24 -3.03 14.52; Al47 0.39 0.42 14.64; F65 -1.27 0.14 15.18; F146 2.13 0.75 14.49; F147 0.01 0.66 12.94; F170 0.11 2.14 14.89; F176 0.67 -1.29 14.53; F181 3.64 0.60 16.56; F183 0.35 3.86 16.60; Al192 3.04 0.30 18.20; F193 1.09 1.16 16.96; F194 -0.06 -2.70 16.53; C195 4.45 1.06 19.28; C199 4.17 -3.34 16.83; Al203 0.46 2.54 17.90; C204 1.85 -1.14 18.65; H205 1.39 -1.64 17.81; H206 2.40 -1.88 19.24; H207 1.04 -0.76 19.29; C208 -1.34 2.28 18.52; H209 -1.74 3.21 18.95; H210 -2.05 1.94 17.77; H211 -1.38 1.54 19.32; C212 1.94 3.21 18.98; H213 2.18 2.66 19.89; H214 2.88 3.40 18.45; H215 1.59 4.20 19.32", "the path's end": "Al29 -3.24 -3.04 14.52; Al47 0.40 0.37 14.64; F65 -1.28 0.08 15.07; F146 2.15 0.74 14.49; F147 0.03 0.72 12.95; F170 0.20 2.10 15.08; F176 0.66 -1.34 14.34; F181 3.71 0.81 16.55; F183 0.38 4.12 16.58; Al192 2.57 0.91 17.94; F193 2.30 2.69 17.79; F194 -0.02 -2.66 16.47; C195 3.51 0.52 19.57; C199 4.16 -3.33 16.84; Al203 1.07 3.94 18.26; C204 0.94 0.11 17.20; H205 1.23 -0.59 16.39; H206 0.37 -0.56 17.85; H207 0.23 0.88 16.90; C208 -0.27 2.98 19.29; H209 -0.97 3.67 19.76; H210 -0.86 2.28 18.69; H211 0.18 2.40 20.11; C212 1.98 5.60 18.64; H213 2.54 5.55 19.58; H214 2.69 5.91 17.87; H215 1.26 6.42 18.76"}, "notes_on_the_results": {"doubts": ["By saddle 3, Al192–C199 parted too. The equation doesn't show that, and the energies include it.", "Another proposed path, which might be lower, came to nothing in DFT. The path has a hump, at which no saddle was found.", "By saddle 3, Al192–C199 parted too. The equation doesn't show that, so the barrier may be partly another reaction's.", "DFT also converged a saddle 0.65 eV lower, on a proposed path that it didn't follow. That may belong to only a part of the step or lead to a poorer product, or the barrier may be that much lower.", "This path leaves the surface 0.47 eV above its lowest form, so its reaction energy, and any rise to its products, overstate what the exchange has to cost."]}, "run_times": ["search for low forms with the learned potential PET-MAD and D3(BJ), 3 runs (199 to 205 atoms): 2,636 to 4,054 s each on 16 vCPUs (AMD EPYC, Intel Xeon).", "r²SCAN+rVV10 relaxation, with the learned potential PET-MAD choosing the steps, 15 runs (196 to 215 atoms): 115 to 557 s each on 16 vCPUs (AMD EPYC, AMD EPYC 9755, Intel Xeon).", "r²SCAN+rVV10 single point, with a search for lower electronic states, 24 runs (196 to 215 atoms): 101 to 368 s each on 16 vCPUs (AMD EPYC, AMD EPYC 9755, Intel Xeon, Intel Xeon 6975P-C).", "search for a molecule's low forms with the learned potential OrbMol-v2, 2 runs (10 to 13 atoms): 18 s each on 8 vCPUs (AMD EPYC).", "search for the step's paths with the learned potential PET-MAD and D3(BJ) (215 atoms): 14,187 s on 16 vCPUs (AMD EPYC).", "r²SCAN+rVV10 relaxation of a molecule in the DFT code, with the learned potential PET-MAD choosing the steps, 3 runs (10 to 13 atoms): 21 to 46 s each on 8 vCPUs (AMD EPYC, AMD EPYC 9755).", "r²SCAN+rVV10 single point of a molecule in the DFT code, with a search for lower electronic states, 5 runs (10 to 13 atoms): 26 to 55 s each on 8 vCPUs (AMD EPYC, AMD EPYC 9755).", "r²SCAN+rVV10 search for saddles and their ends in the DFT code, with the learned potential PET-MAD choosing the steps (215 atoms): 11,336 s on 16 vCPUs (AMD EPYC).", "rev-vdW-DF2 single point of a molecule in the DFT code, with a search for lower electronic states, 4 runs (10 to 13 atoms): 19 to 37 s each on 8 vCPUs (AMD EPYC, AMD EPYC 9755).", "RPBE single point of a molecule in the DFT code, with a search for lower electronic states, 4 runs (10 to 13 atoms): 11 to 19 s each on 8 vCPUs (AMD EPYC, AMD EPYC 9755).", "HSE06-D3(BJ) single point of a molecule in the DFT code, with a search for lower electronic states, 4 runs (10 to 13 atoms): 29 to 46 s each on 8 vCPUs (AMD EPYC, AMD EPYC 9755).", "ωB97M-V single point of a molecule in the DFT code, with a search for lower electronic states, 2 runs (10 to 13 atoms): 118 to 155 s each on 8 vCPUs (AMD EPYC, AMD EPYC 9755).", "rev-vdW-DF2 single point, with a search for lower electronic states, 4 runs (196 to 205 atoms): 75 to 304 s each on 16 vCPUs (AMD EPYC, Intel Xeon).", "RPBE single point, with a search for lower electronic states, 4 runs (196 to 205 atoms): 87 to 97 s each on 16 vCPUs (AMD EPYC, Intel Xeon).", "HSE06-D3(BJ) single point, with a search for lower electronic states (202 atoms): 20 s on one H100.", "ωB97M-V single point, with a search for lower electronic states (202 atoms): 45 s on one H100.", "rev-vdW-DF2 single points on 6 structures in the DFT code, with a search for lower electronic states (215 atoms): 956 s on 16 vCPUs (Intel Xeon 6975P-C).", "RPBE single points on 6 structures in the DFT code, with a search for lower electronic states (215 atoms): 497 s on 16 vCPUs (Intel Xeon 6975P-C).", "HSE06-D3(BJ) single points on 6 structures in the DFT code, with a search for lower electronic states (215 atoms): 119 s on one H100.", "ωB97M-V single points on 6 structures in the DFT code, with a search for lower electronic states (215 atoms): 326 s on one H100.", "r²SCAN+rVV10 force constants by finite differences in the DFT code, 7 runs (202 to 215 atoms): 1,913 to 3,338 s each on 16 vCPUs (AMD EPYC 9755, Intel Xeon 6975P-C).", "r²SCAN+rVV10 force constants by finite differences in the DFT code, 2 runs (10 to 13 atoms): 190 to 324 s each on 8 vCPUs (AMD EPYC, AMD EPYC 9755).", "search for bound states with the learned potential PET-MAD and D3(BJ) (215 atoms): 604 s on 16 vCPUs (Intel Xeon).", "HSE06-D3(BJ) single point, with a search for lower electronic states, 3 runs (196 to 205 atoms): 17 to 22 s each on one H200.", "ωB97M-V single point, with a search for lower electronic states, 3 runs (196 to 205 atoms): 52 to 55 s each on one H200.", "r²SCAN+rVV10 relaxation of a molecule in the DFT code, with the learned potential OrbMol-v2 choosing the steps, 2 runs (10 to 13 atoms): 20 to 28 s each on 16 vCPUs (AMD EPYC).", "a run of the DFT code that needed more memory, 2 runs (10 to 13 atoms): 31 to 49 s each on 8 vCPUs (AMD EPYC).", "ωB97M-V single point of a molecule in the DFT code, with a search for lower electronic states, 2 runs (10 to 13 atoms): 19 s each on one H200."]}